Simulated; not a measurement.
{"formula": "CdBeSe2", "space_group": "Cm", "property": "electric field gradients and quadrupole couplings", "method": {"name": "r²SCAN", "program": "dft", "known_error": "In our tests on 74 crystals, 83 quadrupole couplings of various elements lay typically 10% from the measured ones, and within 25% four times in five, though small ones can be far off."}, "notes": ["The gradients are for atoms at rest. Vzz is the tensor's principal value of largest size. A coupling is the size of eQVzz/h, for the isotope's tabulated quadrupole moment Q (Stone, IAEA, INDC(NDS)-0833, 2021). A site's number counts its element's sites in the structure's order.", "The remaining notes are on the crystal's structure and ground state.", "The gap in r²SCAN is typically 20 to 30% too narrow, by our tests."], "caution": "Some of these results are doubtful; see the notes after them.", "structure": {"cell": {"a": 13.064, "b": 3.915, "c": 7.059, "beta": 98.6}, "sites": [["Cd", "2a", 0, 0, 0], ["Cd", "2a", 0.2383, 0, 0.7205], ["Be", "2a", 0.4878, 0, 0.471], ["Be", "2a", 0.7481, 0, 0.2425], ["Se", "2a", 0.2039, 0, 0.0798], ["Se", "2a", 0.4415, 0, 0.7605], ["Se", "2a", 0.6611, 0, 0.4945], ["Se", "2a", 0.9221, 0, 0.3238]], "relaxed_in": "r²SCAN", "starting_structure": "a calculated one from the Alexandria database"}, "values": {"sites": {"Cd1": {"Vzz_1e21_V_per_m2": -4.24, "asymmetry": 0.83}, "Cd2": {"Vzz_1e21_V_per_m2": -5.5, "asymmetry": 0.06}, "Be1": {"Vzz_1e21_V_per_m2": -0.089, "asymmetry": 0.41, "Vzz_axis": "at 29° to its shortest bond (to Se)", "isotope": "9Be", "quadrupole_coupling_size_MHz": 0.114, "highest_NQR_line_MHz": 0.059}, "Be2": {"Vzz_1e21_V_per_m2": -0.114, "asymmetry": 0.88, "Vzz_axis": "at 37° to its shortest bond (to Se)", "isotope": "9Be", "quadrupole_coupling_size_MHz": 0.146, "highest_NQR_line_MHz": 0.082}, "Se1": {"Vzz_1e21_V_per_m2": -3.14, "asymmetry": 0.55}, "Se2": {"Vzz_1e21_V_per_m2": -6.28, "asymmetry": 0.89}, "Se3": {"Vzz_1e21_V_per_m2": -5.69, "asymmetry": 0.69}, "Se4": {"Vzz_1e21_V_per_m2": -3.4, "asymmetry": 0.36}}}, "ground_state": {"method": "r²SCAN", "program": "dft", "energy_above_hull_meV_per_atom": 55, "magnetic_order": "none"}, "notes_on_the_results": {"notes": ["Where the asymmetry is near 1, Vzz's sign and axis say little."]}, "run_times": {"this_property": ["r²SCAN single point with electric field gradients (8 atoms, 225 k-points): 21 s on 4 vCPUs (AMD EPYC)."]}}